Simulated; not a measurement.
{"formula": "Mn3NiRh4", "space_group": "Pmmm", "property": "orbital make-up of the electronic states", "method": {"name": "r²SCAN, with Löwdin's projections of the states", "program": "our DFT code", "known_error": "In our tests on 61 crystals, our DFT code and VASP agreed within 0.05 eV on a centre and 1 point on a share nine times in ten, but another choice of orbitals often changes a share by 10 to 60% of itself, and typically moves a centre by 0.1 eV, or by 0.3 for an early metal's d and 0.7 for a metal's p."}, "notes": ["Our DFT code projects the states on free atoms' orbitals, made orthogonal by Löwdin's method, and our own script averages over energy, so counts and shares are approximate.", "A shell's centre is the mean energy of the middle 80% of its filled states, over all its element's atoms, and its marks are the means around their 10% and 90% points. Its count includes its share of the bonds, so a formally empty shell has one too.", "Energies are from the Fermi level, and states are counted down to −12 eV. A shell may have gaps between its marks, so its centre is a mean and needn't be a level. Weight in a distant band can pull a mark far out, and the centre too.", "Densities of states are of both spins, and are converged to about 5%, except beside narrow peaks and in dips. Those at the Fermi level are averaged over about 0.1 eV, so beside a steep edge they take in its tail.", "The rest of the states lies in shells that aren't named, such as most elements' outer s, or in no orbital, as between the atoms. Most metals' empty p shells aren't projected on, so their neighbours' counts and shares take in part of that weight.", "The remaining notes are on the crystal's structure and ground state.", "A non-collinear magnetic order, of which none was calculated, may be lower.", "r²SCAN can give a metal moments that are too large, or that the real one lacks, and can choose the wrong order.", "r²SCAN's large moments on Mn made several metals' volumes over 5% too large in our tests."], "caution": "The crystal's structure or ground state is in some doubt; see the notes after the results.", "values": {"filled_shells": {"Mn 3d": {"electrons_per_atom": 5.5, "centre_eV": -2.99, "lower_mark_eV": -4.8, "upper_mark_eV": -1.0}, "Ni 3d": {"electrons_per_atom": 8.7, "centre_eV": -2.01, "lower_mark_eV": -4.1, "upper_mark_eV": -0.7}, "Rh 4d": {"electrons_per_atom": 8.4, "centre_eV": -2.82, "lower_mark_eV": -4.9, "upper_mark_eV": -0.8}}, "states_at_the_fermi_level_per_eV_per_atom": 0.89, "mean_states_per_eV_per_atom_in_ranges_from_the_fermi_level": {"−1.5 to 0 eV": 1.32, "−0.3 to 0 eV": 0.85, "0 to 0.3 eV": 0.99, "0 to 1.5 eV": 0.51}, "shares_at_the_fermi_level_percent": {"Rh 4d": 51, "Mn 3d": 22, "Ni 3d": 11, "the rest": 16}, "states_at_the_fermi_level_per_eV_per_atom_of_its_element": {"Mn 3d": 0.52, "Ni 3d": 0.78, "Rh 4d": 0.91}}, "structure": {"cell": {"a": 3.561, "b": 3.854, "c": 7.726}, "sites": [["Mn", "1a", 0, 0, 0], ["Mn", "2r", 0, 0.5, 0.258], ["Ni", "1c", 0, 0, 0.5], ["Rh", "1f", 0.5, 0.5, 0], ["Rh", "1h", 0.5, 0.5, 0.5], ["Rh", "2s", 0.5, 0, 0.2535]], "relaxed_in": "r²SCAN", "starting_structure": "a calculated one from the Alexandria database"}, "ground_state": {"method": "r²SCAN", "program": "our DFT code", "energy_above_hull_meV_per_atom": 15, "magnetic_order": "ferrimagnetic", "kind_of_order_is_decided_in_this_method": false}, "notes_on_the_results": {"notes": ["Within 1.5 eV of the Fermi level the density of states, per eV and atom and averaged over about 0.1 eV, is highest (1.99) at −1.10 eV. Within 1.5 eV of the Fermi level it is lowest (0.15) at +1.25 eV.", "The remaining notes are on the crystal's structure and ground state.", "The magnetic order is undecided, since the lowest states are too close to rank with confidence."]}, "run_times": {"this_property": ["Our DFT code, r²SCAN single point with density of states (8 atoms, 450 k-points, 2,754-point k-mesh for the density of states, spin-polarised): 75 s on 16 vCPUs (Intel Xeon)."]}}